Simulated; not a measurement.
{"series": "Guests making the same hops into vacancies of amorphous Ti₃₈B₂₅N₃₇, in which only the guest changes", "guest": "K", "host": "amorphous Ti₃₈B₂₅N₃₇", "what": "One K atom on a site of Ti, hopping into a vacancy of that site's element beside it. A real glass needn't diffuse by vacancies, which can close up, above all when it's warm.", "method": "Plane-wave PAW DFT in our DFT code, in neutral cells at the host's own lattice, with a Gaussian smearing of 0.1 eV and no vibrational terms. r²SCAN relaxed the atoms to about 0.025 eV/Å, and ran climbing-image elastic bands to 0.06, at the one k-point (¼, ¼, ¼) and without the program's default test that a top has only one unstable direction. Its energies are single points with a search for lower electronic states, on a shifted 2×2×2 mesh, with a smooth cutoff centred on 510 eV, and are extrapolated to no smearing. PBEsol and RPBE have the same structures, scaled to the host's volume in that functional, with no relaxation or search of their own, so a very low barrier can come out negative. They start from r²SCAN's state, or for a foreign guest from V to Ni afresh, with a moment on it.", "search": "The learned potential PET-MAD-S 1.6 tried 24 random vacancies, each with up to three of its nearest like atoms. 24 stayed open at both ends of a hop with a barrier, and each took its easiest such hop. r²SCAN ran 12 of them for the host's own atom, and these are among those that it confirmed. So they aren't a fair sample of all its sites, and probably favour that atom over a guest. A guest starts from that atom's band. The potential also relaxed three bowed paths for it, and r²SCAN ran the lowest that went another way, if that was about as low. Other neighbours' hops, and the vacancy's way back round the guest, weren't tried.", "definitions": "The substitution energy is that of exchanging a host atom for the guest, with both elements as reservoirs. It and the binding count from any lower state to which the host relaxed once its atom was put back (host_settled_by_eV). A vacancy's formation energy is against its own element too. The binding is positive where the guest makes the vacancy cheaper to form. The barrier is the path's top over its start. The activation over the host's own atom is the guest's barrier, less that atom's on the same hop and less the binding. An element's reference is its crystal, relaxed in each functional: body-centred cubic K; hexagonal close-packed Ti. A rate is (kT/h) exp(−barrier/kT), with that prefactor assumed, for a guest that is already at the start. It ignores the hop back, and so is no rate of diffusion. Neighbours lie within 0.45 Å of the sum of the two covalent radii. Charges and volumes are Bader's, and are null where the program warned of unstable basins at or beside the guest, and for Be, whose charges proved erratic. Moments are Hirshfeld's, and in a host that is otherwise no magnet a small one on the cell alone may be an artefact. atoms_near lists those within 3.6 Å of the guest, by their x, y and z from it in Å. band is at the one k-point, and gives each image's distance of the guest from its start in Å, and its energy in eV. Of the other bands, an unfinished one was usually stopped as too high, so its top is no saddle, and one to no well ends under 0.05 eV below its top. band's_warnings are the program's own codes. estimated_change_at_a_relaxed_volume_eV comes from the pressures and the bulk modulus, and isn't included in any value.", "lab_check": "This sort of host hasn't been checked. In metallic glasses, changes between guests in the main method's mean activation over the host's own atom missed those in measured activation energies of diffusion by 105% of their size.", "known_errors": "Sites differ, and one guest's barriers in one host scatter by a median 60% of their mean. A missed path leaves a barrier too high. Twice as many bowed paths from another seed moved 48 barriers by a mean of 0.000 eV (0.0% of their mean size). Going from the one k-point to the mesh moved 1309 barriers of voids and vacancies by a mean of 0.05 eV (5% of their mean size), and a 3×3×3 mesh then moved 16 voids' barriers by a mean of 0.02 eV (1% of their mean size). VASP's r²SCAN, on the same structures, differed from 23 barriers by a mean of 0.005 eV (0.5% of their mean size). The test of a top's order left 13 voids' barriers unchanged, 12 of them in metallic glasses. Three more, in trial cells of nitrides, gave no comparison, as the repeat found a lower start. No larger cell was tried.", "the_host": {"cells": "3 periodic cells with no surface, chosen from four or five for a low energy and no strong Bragg peak, though so small a cell can be partly ordered or demixed. Learned potentials quenched them from the melt (NEP89, under 1 GPa, at about 7 and 8 K/ps; PET-MAD-S 1.6 at about 300 K/ps), with springs to keep hot anions from pairing. The learned PET-MAD-S 1.6 annealed each briefly and kept whichever of 400 or more local disturbances, swaps of unlike atoms among them, lowered it, and r²SCAN relaxed it to about zero stress. Such a glass can still settle further, and a deposited film can be more porous, less pure or crystalline.", "atoms_in_a_cell": {"B": 30, "N": 45, "Ti": 45}, "in_r²SCAN_without_spin": {"density_g_cm3": 4.27, "one_cell's_rough_bulk_modulus_GPa": 180, "states_at_the_Fermi_level_per_eV_and_atom": 0.31, "mean_Bader_charges_e": {"B": 0.27, "N": -1.88, "Ti": 1.7}}}, "over_the_hops": {"on_Ti_sites": {"substitution_energy_eV": {"count": 4, "mean": {"r²SCAN": 4.1, "PBEsol": 4.16, "RPBE": 4.13}, "r²SCAN's_range": [3.08, 5.67], "r²SCAN's_standard_error": 0.62, "methods'_agreement_beyond_0.05_eV": {"on_each_member's_sign": {"agree": 4, "disagree": 0}, "on_each_pair's_order": {"agree": 6, "disagree": 0}}}, "binding_to_the_vacancy_eV": null, "barrier_eV": {"count": 1, "mean": {"r²SCAN": 0.2, "PBEsol": 0.15, "RPBE": 0.18}, "methods'_agreement_beyond_0.05_eV": {"on_each_member's_sign": {"agree": 1, "disagree": 0}}}, "activation_over_the_host's_own_atom_eV": null}}, "hops": [{"hop": 1, "cell": 1, "between_sites_of": "Ti", "left_the_site": "With no vacancy beside it, the guest slid 1.8 Å off the site.", "no_binding": "Beside the vacancy the guest led to an arrangement that is lower for the host's own atom too, and that gain would count as binding.", "doubts": ["At the start, the guest lies over 1 Å from its place in the hop of the host's own atom."], "barrier_eV": {"r²SCAN": 0.2, "PBEsol": 0.15, "RPBE": 0.18}, "end_over_start_eV": {"r²SCAN": -0.37, "PBEsol": -0.45, "RPBE": -0.31}, "substitution_energy_eV": {"r²SCAN": 3.08, "PBEsol": 2.87, "RPBE": 3.15}, "barrier_of_the_host's_own_atom_eV": {"r²SCAN": 1.59, "PBEsol": 1.57, "RPBE": 1.51}, "vacancy's_formation_energy_with_no_guest_eV": {"PBEsol": 3.95, "RPBE": 3.15}, "log10_of_the_hop's_rate_per_s": {"100 °C": {"r²SCAN": 10.1, "PBEsol": 10.8, "RPBE": 10.4, "spread": 0.7}, "400 °C": {"r²SCAN": 11.6, "PBEsol": 12.0, "RPBE": 11.8, "spread": 0.4}}, "in_r²SCAN": {"with_no_vacancy": {"distance_from_the_site_Å": 1.8, "neighbours": {"B": {"count": 1, "shortest_Å": 2.86, "mean_Å": 2.86}, "N": {"count": 6, "shortest_Å": 2.64, "mean_Å": 2.84}, "Ti": {"count": 8, "shortest_Å": 2.69, "mean_Å": 3.25}}, "charge_e": 0.71, "volume_Å³": 16.1, "moment_μB": 0.0}, "at_the_start": {"neighbours": {"B": {"count": 1, "shortest_Å": 2.78, "mean_Å": 2.78}, "N": {"count": 5, "shortest_Å": 2.49, "mean_Å": 2.66}, "Ti": {"count": 9, "shortest_Å": 2.68, "mean_Å": 3.26}}, "charge_e": 0.69, "volume_Å³": 15.9, "moment_μB": 0.0, "atoms_near": "N -1.31 2.10 -0.31; N -1.98 -0.68 -1.64; N 1.91 1.72 -0.73; Ti 2.01 -1.56 0.83; N 0.47 -2.65 -0.53; N 0.83 -1.21 2.32; B 2.68 0.51 -0.51; Ti -2.88 0.59 -0.28; Ti -1.45 2.14 1.62; Ti 0.31 2.83 -1.46; Ti -0.84 -2.20 -2.18; Ti -1.14 -3.09 0.80; N -2.94 0.73 1.65; B -0.24 -1.23 3.24; Ti 2.18 -1.85 -2.08"}, "at_the_top": {"neighbours": {"B": {"count": 1, "shortest_Å": 2.78, "mean_Å": 2.78}, "N": {"count": 5, "shortest_Å": 2.46, "mean_Å": 2.63}, "Ti": {"count": 10, "shortest_Å": 2.69, "mean_Å": 3.32}}, "charge_e": 0.69, "volume_Å³": 15.7, "moment_μB": 0.0, "atoms_near": "N -1.39 2.02 -0.12; N 1.88 1.72 -0.54; N -2.05 -0.65 -1.48; Ti 1.95 -1.55 0.99; N 0.44 -2.63 -0.37; B 2.70 0.54 -0.34; N 0.70 -1.19 2.42; Ti -2.94 0.58 -0.08; Ti -0.90 -2.21 -2.01; Ti 0.36 2.98 -0.89; Ti -1.50 2.11 1.78; Ti -1.14 -3.00 1.04; B 0.27 -0.90 -3.29; Ti 2.13 -1.87 -1.91; Ti -1.52 0.51 -3.19; N -2.99 0.72 1.85"}, "moving_most_across_the_top": "Ti, 3.1 Å from the guest", "at_the_end": {"neighbours": {"B": {"count": 3, "shortest_Å": 2.64, "mean_Å": 2.71}, "N": {"count": 7, "shortest_Å": 2.46, "mean_Å": 2.76}, "Ti": {"count": 11, "shortest_Å": 2.84, "mean_Å": 3.43}}, "charge_e": 0.71, "volume_Å³": 14.6, "moment_μB": 0.0, "cell's_moment_μB": 0.5}, "jump_Å": 3.15, "neighbours_left_behind": 8, "other_atoms_that_moved_over_1_Å": [], "band": [[0.0, 0.0], [0.2, 0.18], [0.4, 0.08], [0.8, 0.05], [1.2, 0.01], [1.6, 0.03], [2.0, 0.05], [2.6, -0.09], [3.0, -0.3], [3.1, -0.34], [3.1, -0.41]], "other_bands'_tops_eV": ["0.18"], "moved_with_spin": false, "rise_in_the_cell's_pressure_from_start_to_top_GPa": -0.1, "estimated_change_at_a_relaxed_volume_eV": {"barrier": 0.01}}, "notes_on_the_results": {"doubts": ["At the end, a host atom lies over 1 Å from its place in the hop of the host's own atom."]}}, {"hop": 2, "cell": 2, "between_sites_of": "Ti", "no_barrier": "From both sites the guest relaxed to within 1 Å of one place, so it makes no hop between them.", "no_binding": "The guest's places with and without the vacancy are 2.9 Å apart, so the difference between two sites would count as binding.", "doubts": ["At the start, the guest lies over 1 Å from its place in the hop of the host's own atom."], "substitution_energy_eV": {"r²SCAN": 3.15, "PBEsol": 3.37, "RPBE": 3.25}, "barrier_of_the_host's_own_atom_eV": {"r²SCAN": 1.58, "PBEsol": 1.79, "RPBE": 1.52}, "vacancy's_formation_energy_with_no_guest_eV": {"r²SCAN": 2.52, "PBEsol": 2.88, "RPBE": 2.03}, "in_r²SCAN": {"with_no_vacancy": {"distance_from_the_site_Å": 0.7, "neighbours": {"B": {"count": 5, "shortest_Å": 2.69, "mean_Å": 2.9}, "N": {"count": 5, "shortest_Å": 2.32, "mean_Å": 2.66}, "Ti": {"count": 7, "shortest_Å": 2.75, "mean_Å": 3.28}}, "charge_e": 0.71, "volume_Å³": 14.8, "moment_μB": 0.0}, "at_the_start": {"neighbours": {"B": {"count": 5, "shortest_Å": 2.8, "mean_Å": 3.02}, "N": {"count": 5, "shortest_Å": 2.43, "mean_Å": 2.58}, "Ti": {"count": 9, "shortest_Å": 3.28, "mean_Å": 3.5}}, "charge_e": 0.77, "volume_Å³": 15.7, "moment_μB": 0.0, "atoms_near": "N 1.25 -0.38 -2.05; N -2.41 -0.03 -0.68; N 0.59 -1.12 2.17; N 1.84 1.10 1.40; B 1.51 0.01 2.36; N -1.11 2.40 1.23; B -1.51 1.37 2.15; B -2.17 -0.74 -1.89; B 2.91 1.03 0.36; N -1.22 -1.73 -2.40; B -0.26 1.90 -2.62; N 0.53 2.72 -1.72; Ti -2.92 1.42 0.44; Ti -0.22 -0.22 -3.32; Ti 0.57 2.26 2.47; Ti 2.14 1.35 -2.27; N -1.53 -3.04 0.56; B 2.45 -1.14 -2.17; Ti -0.27 -2.76 2.10; Ti -3.08 -1.41 1.00; Ti -0.56 -0.28 3.52"}}}, {"hop": 3, "cell": 2, "between_sites_of": "Ti", "no_barrier": "The guest hardly rests at its start, as its path rises by under 0.05 eV, on the band or in the single points.", "no_binding": "The pair falls from its start with hardly any barrier, so that is no resting place.", "substitution_energy_eV": {"r²SCAN": 4.5, "PBEsol": 4.57, "RPBE": 4.51}, "barrier_of_the_host's_own_atom_eV": {"r²SCAN": 0.56, "PBEsol": 0.5, "RPBE": 0.58}, "vacancy's_formation_energy_with_no_guest_eV": {"r²SCAN": 2.94, "PBEsol": 3.47, "RPBE": 2.65}, "in_r²SCAN": {"with_no_vacancy": {"distance_from_the_site_Å": 0.3, "neighbours": {"B": {"count": 3, "shortest_Å": 2.57, "mean_Å": 2.68}, "N": {"count": 7, "shortest_Å": 2.34, "mean_Å": 2.59}, "Ti": {"count": 10, "shortest_Å": 2.79, "mean_Å": 3.29}}, "charge_e": 0.66, "volume_Å³": 12.9, "moment_μB": 0.0}, "at_the_start": {"neighbours": {"B": {"count": 3, "shortest_Å": 2.61, "mean_Å": 2.7}, "N": {"count": 6, "shortest_Å": 2.4, "mean_Å": 2.57}, "Ti": {"count": 12, "shortest_Å": 2.78, "mean_Å": 3.61}}, "charge_e": 0.73, "volume_Å³": 14.4, "moment_μB": 0.0, "cell's_moment_μB": 0.9, "atoms_near": "N -2.08 -0.90 0.79; N 1.34 0.73 1.86; N 0.55 0.24 -2.44; N 2.44 -0.76 -0.22; B 2.41 0.07 0.99; B -2.21 0.35 1.37; N 0.84 2.51 -0.72; N 0.32 -2.50 -1.14; Ti 1.56 -1.25 -1.93; Ti -2.73 -0.06 -0.91; B -0.05 2.86 0.40; N -1.73 1.05 2.49; N -2.26 1.89 -1.33; Ti 2.30 2.40 0.90; Ti -2.39 2.47 0.59; Ti 1.72 1.85 -2.47"}}}, {"hop": 4, "cell": 3, "between_sites_of": "Ti", "no_barrier": "From both sites the guest relaxed to within 1 Å of one place, so it makes no hop between them.", "no_binding": "The guest's places with and without the vacancy are 2.7 Å apart, so the difference between two sites would count as binding.", "doubts": ["At the start, the guest lies over 1 Å from its place in the hop of the host's own atom."], "substitution_energy_eV": {"r²SCAN": 5.67, "PBEsol": 5.83, "RPBE": 5.62}, "barrier_of_the_host's_own_atom_eV": {"r²SCAN": 1.06, "PBEsol": 1.11, "RPBE": 1.04}, "vacancy's_formation_energy_with_no_guest_eV": {"PBEsol": 3.96, "RPBE": 3.14}, "in_r²SCAN": {"with_no_vacancy": {"distance_from_the_site_Å": 0.5, "neighbours": {"B": {"count": 3, "shortest_Å": 2.57, "mean_Å": 2.62}, "N": {"count": 7, "shortest_Å": 2.29, "mean_Å": 2.63}, "Ti": {"count": 10, "shortest_Å": 2.85, "mean_Å": 3.38}}, "charge_e": 0.66, "volume_Å³": 13.3, "moment_μB": 0.0, "cell's_moment_μB": 0.5}, "at_the_start": {"neighbours": {"B": {"count": 4, "shortest_Å": 2.66, "mean_Å": 2.86}, "N": {"count": 6, "shortest_Å": 2.43, "mean_Å": 2.71}, "Ti": {"count": 9, "shortest_Å": 3.16, "mean_Å": 3.43}}, "charge_e": 0.73, "volume_Å³": 15.0, "moment_μB": 0.0, "cell's_moment_μB": 2.4, "atoms_near": "N 0.22 1.82 -1.60; N 0.94 -2.40 0.26; N 0.17 1.89 1.83; B 0.66 0.79 2.45; N -2.00 -1.74 0.38; B 0.16 0.78 -2.59; N -2.45 1.33 0.24; B -1.16 -0.27 -2.77; B 1.91 -2.22 -0.82; N 1.74 -1.57 -2.11; Ti -0.98 -1.88 2.35; Ti -1.84 1.84 -1.91; N 3.27 -0.02 0.10; Ti 2.53 -1.59 1.37; Ti -0.79 -3.18 -0.53; Ti 2.82 0.11 -1.79; Ti -1.93 1.53 2.28; Ti -2.90 -1.35 -1.51"}}}], "run_times": ["r²SCAN relaxations and elastic bands in our DFT code, for a hop into a vacancy, 4 runs (119 atoms): 24 to 37 s each on one H200.", "searches for lower electronic states, and single points in r²SCAN, PBEsol and RPBE, in our DFT code, 6 runs (119 to 120 atoms): 26 to 88 s each on one H200.", "a search for paths on the learned potential PET-MAD-S 1.6, 4 runs (119 atoms): 53 to 1,134 s each on 4 vCPUs (AMD EPYC, Intel Xeon).", "r²SCAN relaxations and elastic bands in our DFT code, for a hop into a vacancy, 4 runs (119 atoms): 16 to 52 s each on one H100.", "searches for lower electronic states, and single points in r²SCAN, PBEsol and RPBE, in our DFT code, 9 runs (119 to 120 atoms): 27 to 99 s each on one H100.", "r²SCAN relaxations in our DFT code, of a guest on the host's site, 4 runs (120 atoms): 124 to 262 s each on 8 vCPUs (AMD EPYC 9755).", "r²SCAN relaxation of an element's crystal in our DFT code, 2 runs (1 to 2 atoms): 8 to 12 s each on 8 vCPUs (AMD EPYC).", "PBEsol relaxation of an element's crystal in our DFT code, 2 runs (1 to 2 atoms): 7 to 8 s each on 8 vCPUs (AMD EPYC).", "RPBE relaxation of an element's crystal in our DFT code, 2 runs (1 to 2 atoms): 8 s each on 8 vCPUs (AMD EPYC)."]}